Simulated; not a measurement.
{"formula": "Y2NpN4", "space_group": "Pbam", "property": "band gap", "method": {"name": "HSE06, without phonons or spin–orbit coupling", "program": "dft", "known_error": "We have no test on such magnets, and in our tests on four magnetic dioxides of actinides HSE06 missed the measured gap by 0.3 eV on average."}, "notes": ["Whether the gap is direct is judged in the zone of the magnetic cell, which is twice as large as the crystal's primitive cell and folds its bands.", "Spin–orbit coupling, which is left out, splits a partly filled f shell, and may change this gap markedly.", "The remaining notes are on the crystal's structure and ground state.", "A partly filled 5f shell has several states in r²SCAN, and a calculation can end in one that is up to 0.1 eV per atom above the lowest, with another gap and another ranking of the magnetic orders.", "The ground state's moments on neptunium are the spins alone, without the orbital moments that spin–orbit coupling brings. The real moments on neptunium, and their order, may be quite different, or they may vanish.", "r²SCAN puts the filled 5f levels of neptunium too high and the empty ones too low, so the real gap may be much wider than r²SCAN's.", "r²SCAN can choose the wrong magnetic order, or give one to a crystal that really has none."], "structure": {"cell": {"a": 5.808, "b": 9.597, "c": 3.519}, "sites": [["Y", "4g", 0.0694, 0.3219, 0], ["Np", "2b", 0, 0, 0.5], ["N", "4g", 0.2307, 0.0473, 0], ["N", "4h", 0.1393, 0.807, 0.5]], "relaxed_in": "r²SCAN", "starting_structure": "a calculated one from the Alexandria database"}, "values": {"band_gap_eV": 2.18, "gap_type": "indirect", "least_direct_gap_eV": 2.63, "band_gap_with_spin_orbit_eV": null}, "ground_state": {"method": "r²SCAN", "program": "dft", "energy_above_hull_meV_per_atom": 0, "band_gap_eV": 1.03, "band_gap_with_spin_orbit_eV": 0.79, "magnetic_order": "antiferromagnetic"}, "notes_on_the_results": {"notes": ["HSE06 with spin–orbit coupling isn't set up here for magnets. The change that the coupling makes in r²SCAN would leave a gap of 1.94 eV, but what it does to this partly filled shell there needn't hold in HSE06."]}, "run_times": {"this_property": ["HSE06 single point with band energies, 2 runs (28 atoms, 24 k-points, bands at 7 k-points, spin-polarised): 10 to 11 min each on 16 vCPUs (AMD EPYC).", "PBEsol+U single point, 2 runs (28 atoms, 8 k-points, spin-polarised): 12 to 26 s each on 4 vCPUs.", "PBEsol+U search for the lowest filling of the orbitals (28 atoms, 8 k-points, spin-polarised, light settings): 25 s on 4 vCPUs (AMD EPYC).", "Together these used 5.8 vCPU-hours."]}}